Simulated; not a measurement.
{"formula": "Li2SO4·H2O", "space_group": "P2_1", "property": "relaxed structure and ground state", "method": {"name": "PBEsol", "program": "VASP 6.6.1", "in_general": "The crystal is relaxed with density functional theory in VASP, a plane-wave PAW code, using PBEsol, a GGA functional, with spin. DFT starts from a learned potential's guess (PET-MAD or PET-OMat) where that lies near the starting structure, and from the starting structure too where the guess goes far. A few collinear magnetic orders are tried wherever a moment survives, and the relaxation keeps the starting symmetry unless such an order lowers it. All this is at 0 K, for perfectly ordered crystals, without zero-point energy, spin–orbit coupling, a Hubbard U or long-range dispersion forces. VASP gives the energies, forces and stresses, and our own optimiser moves the atoms and the cell, with the stress corrected for the finite cutoff."}, "values": {"volume_Å3_per_atom": 10.34, "density_g_per_cm3": 2.06, "formation_energy_eV_per_atom": -1.717, "band_gap_eV": 5.77, "least_direct_gap_eV": 5.77, "magnetic_order": "none"}, "structure": {"cell": {"a": 5.491, "b": 4.804, "c": 8.183, "beta": 106.73}, "sites": [["Li", "2a", 0.0636, 0, 0.3947], ["Li", "2a", 0.1991, 0.5137, 0.0076], ["H", "2a", 0.4744, 0.8635, 0.3199], ["H", "2a", 0.4896, 0.6119, 0.541], ["S", "2a", 0.2069, 0.0157, 0.7907], ["O", "2a", 0.0657, 0.1254, 0.6193], ["O", "2a", 0.0984, 0.1393, 0.9217], ["O", "2a", 0.1754, 0.7076, 0.7905], ["O", "2a", 0.4174, 0.9371, 0.4158], ["O", "2a", 0.4787, 0.0935, 0.828]], "relaxed_in": "PBEsol", "starting_structure": "a measured one from the Crystallography Open Database", "before_relaxation": {"space_group": "P2_1", "cell": {"a": 5.454, "b": 4.857, "c": 8.173, "beta": 107.37}, "sites": [["Li", "2a", 0.0609, 0, 0.3943], ["Li", "2a", 0.1967, 0.5103, 0.0062], ["H", "2a", 0.4673, 0.9042, 0.3082], ["H", "2a", 0.4955, 0.643, 0.5634], ["S", "2a", 0.2076, 0.0134, 0.7922], ["O", "2a", 0.0662, 0.1273, 0.6217], ["O", "2a", 0.1003, 0.1364, 0.9217], ["O", "2a", 0.169, 0.7148, 0.7896], ["O", "2a", 0.4127, 0.9854, 0.397], ["O", "2a", 0.478, 0.0844, 0.8297]]}}, "measured": ["Measured at an unlisted temperature: a = 5.454 Å, b = 4.857 Å, c = 8.173 Å and β = 107.37° (Smith et al., The Journal of Chemical Physics, 1968; COD 1008190). The relaxed volume is the same. In the measured cell, the relaxed fractional coordinates put every atom within 0.24 Å of its measured place."], "notes_on_the_results": {"notes": ["Relaxed Li₂SO₄·H₂O: space group P2_1, 20 atoms in the primitive cell, 10.34 Å³ per atom, 2.06 g/cm³", "Neighbours: Li1 and Li2 have 4 O at 1.92 to 1.98 Å [LiO₄ tetrahedron, angles 100 to 126°]. H1 and H2 have 1 O at 0.99 Å, and face 1 O at 1.84 to 1.85 Å (O–H···O 155 to 157°). S has 4 O (1 at 1.48 and 3 at 1.49 Å). O1, O2 and O3 have 1 S at 1.49 Å and 2 Li at 1.93 to 1.98 Å. O4 has 2 H at 0.99 Å (110° apart) and 1 Li at 1.92 Å. O5 has 1 S at 1.48 Å and 1 Li at 1.93 Å. The shortest Li–Li distance is 3.15 Å.", "Formation energy: −1.717 eV per atom, from bcc Li (space group Im-3m), H₂ molecules, orthorhombic S₈ (space group Fddd) and O₂ molecules.", "Magnetism: no moments survive from a start with parallel spins.", "Band gap (PBEsol): 5.77 eV, direct, at Γ."]}, "run_times": {"this_calculation": ["VASP, PBEsol single point, 2 runs (20 atoms): 38 s (90 k-points) and 40 s (24 k-points, spin-polarised, light settings) on 32 vCPUs.", "The learned potential PET-OMat, finite-difference Hessian to precondition DFT's relaxation (20 atoms): 18 s on 4 vCPUs (AMD EPYC).", "VASP, PBEsol relaxation (20 atoms, 24 k-points, 8 steps): 2.4 min on 32 vCPUs (AMD EPYC).", "VASP, PBEsol single point with band energies (20 atoms, 48 k-points, bands at 133 k-points): 86 s on 32 vCPUs (AMD EPYC).", "Together these used 2.8 vCPU-hours."]}}